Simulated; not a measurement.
{"formula": "VNi6Ga", "space_group": "P4/mmm", "property": "optical response and colour of a metal", "method": {"name": "r²SCAN", "program": "dft", "known_error": "In our tests on 21 metals, its reflectance near 633 nm missed the measured one by 4 percentage points in the median, but by 19 to 28 in copper, TiN and AuAl₂, and in an earlier test by 38 in VN."}, "notes": ["The spectrum is that of independent particles, without local fields or spin–orbit coupling. The free electrons' damping isn't calculated, but taken as 0.1 eV. The transitions between bands are smeared by 0.1 eV, and their lifetimes, which would smooth peaks and dips, are left out.", "A reflectance is a flat surface's at normal incidence, and the colour is that of its mirror reflection in daylight. They and ε are means over polarisations. The film is free-standing and has that mean ε, and the sunlight is AM1.5G. The sphere is far smaller than the wavelength, and a value for a range is a mean over photon energy.", "The lowest plasmon is taken as the first energy at which ε₁ rises through zero with an ε₂ under 2, or under 5 if that zero is sharp. The strongest peak of energy loss can lie far higher. Over 8 eV ε₁ often grazes zero, so the plasmon can be many eV wide, and another zero could have counted. Its energy hasn't been tested against measurement."], "values": {"unscreened_plasma_energy_of_free_electrons_eV": 2.06, "polarisation_of_plasmon_and_onset": "none, as they are those of the mean ε", "lowest_plasmon_eV": 13.24, "interband_onset_eV": null, "reflectance_percent": {"450 nm": 65, "550 nm": 70, "633 nm": 69, "650 nm": 70}, "permittivity_at_633_nm": {"ε1": -13, "ε2": 35}, "interband_ε2": {"0.5 eV": 33, "0.75 eV": 85, "1 eV": 62, "1.25 eV": 64, "1.5 eV": 73, "2 eV": 35, "3 eV": 15, "5 eV": 6.0}, "plasmonic_quality_−ε1/ε2_at_633_nm": 0.35, "colour_CIELAB": {"L*": 87, "a*": -2, "b*": 3, "C*": 4}, "sunlight_absorbed_by_an_opaque_piece_percent": 31, "daylight_through_a_10_nm_film_percent": 12, "width_of_hyperbolic_range_eV": 0.0, "absorption_of_a_small_sphere_in_water_um2_per_um3": {"400 to 700 nm": 11, "700 to 1350 nm": 2.0}, "mean_interband_ε2_from_800_to_2500_nm": 67}, "structure": {"cell": {"a": 3.525, "c": 7.034}, "sites": [["V", "1a", 0, 0, 0], ["Ni", "1c", 0.5, 0.5, 0], ["Ni", "1d", 0.5, 0.5, 0.5], ["Ni", "4i", 0, 0.5, 0.2436], ["Ga", "1b", 0, 0, 0.5]], "relaxed_in": "r²SCAN", "starting_structure": "a calculated one from the Materials Project"}, "ground_state": {"method": "r²SCAN", "program": "dft", "energy_above_hull_meV_per_atom": 0, "magnetic_order": "none"}, "notes_on_the_results": {"notes": ["The free electrons' plasma energy is 2.06 eV (2.0 across c and 2.1 along c). The mean ε₁ first rises through zero at 0.21 eV, but with an ε₂ of 48 that is too damped to count as a plasmon. The lowest zero that is sharp, or has little loss, is the plasmon at 13.24 eV.", "Up to 8 eV, the mean ε₂ of the transitions between bands has local peaks of 89 at 0.8 eV, 73 at 1.5 eV and 7.1 at 6.5 eV. It is already over 1 at 0.3 eV, the lowest energy that is looked at, so no onset is given. A clear window, in which it stays under 1 just above the plasmon, is looked for only where the plasmon lies under 5 eV.", "At 633 nm, depending on the polarisation, it reflects 71% across c and 64% along c, a contrast of 7 points.", "The absorption of a small sphere of it in water has no strong, clear peak between 0.5 and 5 eV, but rises to 88 μm² per μm³ by 5 eV. The sphere's plasmon needs ε₁ near −3.5 and a small ε₂.", "From 5.88 eV to 6.27 eV, ε₁ is negative for one polarisation and positive for another, and that is the widest of several such stretches. But to count as hyperbolic it has to be larger in size than ε₂ in both, and no such range is 0.05 eV wide. Within that stretch it comes nearest at 6.04 eV, where ε is 0.46 + 6.0i across c and −0.82 + 5.7i along c."]}, "run_times": {"this_property": ["r²SCAN single point with independent-particle optics (8 atoms, 648 k-points, 65 empty bands, k·p interpolation between the k-points): 26 min on 4 vCPUs (AMD EPYC)."]}}